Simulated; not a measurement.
{"material": "amorphous Sn₇₄In₁₅Zn₁₁ oxide", "nominal_atomic_percent": {"In": 5.33, "O": 64.48, "Sn": 26.29, "Zn": 3.91}, "how_its_cells_were_made": "The learned potential PET-MAD-S 1.6 cooled 6 melts of about 100 atoms (starting temperature 3400 to 3800 K) at 75 to 250 K/ps, with its pressure corrected to DFT's, to 45% of their starting temperature, and then to 300 K in a few ps. VASP, in r²SCAN+rVV10 without spin, then relaxed each glass's atoms and volume at 0 K. Springs kept the hot anions from pairing. So fast a quench leaves more disorder than a real glass has, and the composition may really crystallise or unmix.", "cell": "Number 6 of 6. One cell's values scatter about the glass's.", "atoms_in_the_cell": {"In": 6, "O": 65, "Sn": 26, "Zn": 4}, "structure": {"method": "A learned potential's quench, last relaxed in r²SCAN+rVV10 by our DFT code.", "cubic_cell_side_angstrom": 10.812, "positions_angstrom": {"In": [[1.69, 9.68, 1.05], [2.66, 0.78, 6.24], [2.2, 6.74, 10.69], [8.19, 5.57, 7.63], [7.92, 0.24, 9.83], [2.22, 4.32, 4.96]], "O": [[6.52, 9.93, 3.56], [3.46, 2.39, 1.94], [4.44, 0.79, 5.17], [8.65, 3.67, 8.55], [3.93, 0.42, 10.61], [9.36, 10.09, 6.87], [6.9, 1.46, 8.31], [3.54, 10.48, 2.79], [9.17, 8.31, 1.89], [2.74, 4.51, 7.01], [9.15, 6.21, 9.47], [6.76, 7.1, 2.75], [9.64, 5.03, 3.53], [8.77, 7.77, 4.66], [8.6, 2.43, 2.96], [3.3, 8.42, 0.47], [3.0, 9.23, 5.48], [6.77, 1.95, 5.46], [6.72, 4.39, 3.3], [6.2, 6.03, 5.12], [5.32, 7.52, 9.56], [7.72, 7.6, 7.34], [5.78, 9.94, 0.95], [1.05, 3.31, 3.49], [2.64, 3.08, 9.99], [8.09, 4.51, 5.72], [0.38, 3.99, 6.2], [3.79, 9.26, 8.3], [4.6, 6.96, 6.99], [1.37, 0.92, 4.67], [10.4, 5.88, 0.84], [2.24, 6.62, 8.61], [4.09, 5.35, 9.99], [6.16, 1.69, 2.52], [5.49, 3.75, 7.27], [1.32, 10.27, 7.14], [2.13, 5.09, 1.13], [6.48, 5.21, 9.0], [10.34, 3.21, 1.03], [5.51, 3.09, 0.12], [1.64, 5.91, 3.68], [0.78, 0.64, 1.71], [0.27, 4.23, 8.95], [1.46, 10.62, 9.89], [9.43, 0.02, 3.69], [0.23, 8.9, 5.13], [8.34, 10.8, 1.13], [7.9, 2.31, 10.72], [0.25, 8.21, 8.0], [4.03, 1.19, 7.81], [4.27, 4.38, 4.4], [7.7, 4.84, 0.61], [9.99, 6.19, 6.74], [9.2, 9.37, 9.71], [4.91, 5.49, 1.49], [1.83, 6.9, 6.09], [7.4, 7.75, 0.24], [9.85, 1.12, 8.97], [9.71, 1.89, 5.99], [5.86, 9.69, 6.19], [4.04, 7.73, 3.69], [6.26, 9.91, 8.94], [0.64, 8.17, 10.74], [1.48, 1.91, 7.71], [1.15, 8.55, 2.69]], "Sn": [[9.58, 8.12, 6.48], [10.73, 10.13, 8.66], [9.74, 1.25, 1.85], [10.51, 0.13, 5.4], [7.29, 8.98, 1.93], [6.15, 3.88, 5.31], [5.09, 6.05, 3.42], [0.94, 5.52, 7.47], [9.52, 7.66, 10.81], [7.14, 3.19, 1.67], [0.45, 4.82, 2.31], [5.89, 8.32, 7.68], [8.02, 6.04, 4.09], [4.66, 9.69, 4.37], [9.59, 4.45, 10.4], [10.43, 2.64, 7.73], [6.18, 6.17, 10.8], [4.66, 9.36, 10.15], [4.27, 5.31, 8.0], [6.72, 3.19, 9.22], [2.0, 7.82, 4.28], [4.68, 0.8, 1.64], [2.63, 1.32, 9.28], [5.74, 0.82, 6.82], [2.28, 8.39, 7.37], [3.67, 3.91, 0.61]], "Zn": [[7.47, 0.91, 3.9], [1.95, 1.62, 2.95], [10.11, 8.82, 3.4], [9.73, 3.52, 4.83]]}}, "density": {"method": "The volume that VASP's r²SCAN+rVV10 gave after the learned potential's quench.", "known_error": "It was 4% from the measured density (root mean square) in 45 oxide glasses and dense films.", "g_per_cm3": 6.67}, "thermal_conductivity": {"method": "Calculated by the harmonic theory of Allen and Feldman, in r²SCAN+rVV10 without spin, by our plane-wave PAW DFT code. That relaxed the cell's atoms again at its volume, to 0.003 eV/Å, and found its force constants by perturbation theory, at 500 eV and Γ. They were interpolated to 4×4×4 wavevectors, with the long-ranged forces of the Born charges. A mode's diffusivity sums its couplings to the others by the heat flux, and we gave that sum's delta function a Gaussian's standard deviation of 1.1 meV, which is four spacings of the lower half of the modes. The modes have Bose–Einstein statistics, and the structure is frozen at every temperature. Anharmonicity, the long free paths of sound waves, any electrons' heat and a film's interfaces are left out.", "known_error": "It usually reads low, and it failed its check on films. For about 55 bulk oxide glasses at room temperature, it gave a median 0.8 of the measured value, and 0.65 to 1.1 for eight in ten. About a quarter of those were measured as diffusivities, which we multiplied by our own heat capacities. For 19 oxide and nitride films the median was 0.8 too, but that range was 0.5 to 1.6, and it predicted the changes between one laboratory's films no better than assuming none. In–Zn and In–Ga–Zn oxides read 0.45 to 0.75, and no oxide of Hf or Zr could be checked. Other temperatures are nearly unchecked, and the cold values can be much lower still, as Si₃N₄'s was at 100 K.", "at_300_k_w_per_m_k": 0.834, "along_x_y_and_z_at_300_k_w_per_m_k": [0.812, 0.85, 0.841], "by_temperature_w_per_m_k": {"100 K": 0.454, "150 K": 0.603, "200 K": 0.708, "250 K": 0.782, "300 K": 0.834, "400 K": 0.898, "500 K": 0.934, "600 K": 0.955}}, "dielectric_response": {"method": "Perturbation theory in r²SCAN+rVV10 by our DFT code, on a shifted 2×2×2 mesh, with the ions' part from the harmonic modes at Γ. One soft mode can dominate that part in a cell.", "known_error": "These weren't themselves checked against measurements. In 356 oxide cells both constants were a median 2% above those of a method in VASP, whose static constant erred by about 25% against measured oxides. That one was 1.6 to 1.8 times too high for five of nine films with much La or Zr, and only 0.4 to 0.6 of the four highest measured constants, those of Nb₂O₅, SrTa₂O₆, LaLuO₃ and a bismuth borate.", "electronic_dielectric_constant": 4.4, "static_dielectric_constant": 19.3, "mean_born_charges_e": {"In": 3.36, "O": -2.09, "Sn": 4.09, "Zn": 2.31}}, "notes_on_the_results": {"remarks": ["1 of the 6 melts showed Bragg peaks at first, and ended amorphous only when cooled again, faster."]}, "run_times": ["r²SCAN+rVV10 relaxation, perturbation theory with a field and Allen–Feldman sums in our DFT code (101 atoms): 703 s on 16 vCPUs (AMD EPYC)."]}